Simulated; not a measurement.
{"formula": "Pt3Al", "space_group": "I4/mcm", "property": "electron–phonon coupling and superconductivity", "method": {"name": "An attempt at harmonic phonons and their coupling to the electrons by linear response in PBEsol, with spin–orbit coupling", "program": "dft", "known_error": "In our tests on 11 heavy superconductors it gave 0.4 to 3.4 times the measured transition temperatures, and typically 0.8 times."}, "notes": ["The second relaxation has no spin–orbit coupling.", "It's in PBEsol since we don't run r²SCAN's linear response with spin–orbit coupling."], "structure": {"cell": {"a": 5.469, "c": 7.894}, "sites": [["Pt", "4a", 0, 0, 0.25], ["Pt", "8h", 0.2089, 0.7089, 0], ["Al", "4b", 0, 0.5, 0.25]], "relaxed_in": "r²SCAN", "starting_structure": "a calculated one from the Materials Project"}, "values": {"electron_phonon_coupling_lambda": null, "superconducting_temperature_K": null}, "ground_state": {"method": "r²SCAN", "program": "dft", "energy_above_hull_meV_per_atom": 0, "magnetic_order": "none"}, "notes_on_the_results": {"notes": ["No value is given. In PBEsol it has an imaginary harmonic phonon, of 4.1i meV at q = (0, 0, 1) in the reciprocal axes of the cell that is given. The crystal may distort, or be held by its atoms' own motion, or the functional may be wrong. A mode this small can also come from too few k-points. In that phonon, Pt has 84% of the atoms' mean square displacement and Al 16%. That displacement is 82% in the plane of a and b and 18% along c. Of the mean square motion between Pt and its nearest neighbours (Al and Pt), 1% is along the bonds and the rest across them. For the linear response, the crystal was first relaxed again in PBEsol, where its volume is 1.3% smaller."]}, "run_times": {"this_property": ["PBEsol single point, 2 runs (8 atoms): 4 s (75 k-points) and 8 s (9×9×9 k-mesh) on 4 vCPUs (AMD EPYC).", "PBEsol relaxation (8 atoms, 7×7×7 k-mesh, 7 steps): 12 s on 4 vCPUs (AMD EPYC).", "PBEsol+SOC DFPT electron–phonon coupling with its ground state, Boltzmann resistivity and Eliashberg equations, stopped early after an imaginary phonon (8 atoms, 128 k-points, 16-point q-mesh): 6.4 min on 60 vCPUs (Intel Xeon).", "Together these used 6.4 vCPU-hours."]}}